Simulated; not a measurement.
{"formula": "As2Se3", "space_group": "Pnma", "property": "point defect", "of": {"defect": "N on Se's site", "site": ["Se", "4c", 0.2081, 0.25, 0.313]}, "method": {"name": "r²SCAN+rVV10 supercell at one k-point, searched from several starting structures in PBEsol, corrected for its size, and set against HSE06's band edges", "program": "VASP 6.6.1, with our DFT code for the band edges and the permittivity, and pydefect 0.10.1 for the correction", "known_error": "Twenty-four acceptors' levels were 0.26 eV from measured ones on average, and mostly too deep; formation energies were 0.5 eV off for Schottky and Frenkel pairs, nearly all in halides, and a like calculation of neutral oxygen vacancies was 0.8 eV off."}, "notes": ["N₂ is taken as no richer than at 1000 K and 1 bar, and all else is at 0 K."], "caution": "Some of these results are doubtful; see the notes after them.", "values": {"host_band_gap_eV": 1.28, "stable_charges": [1, -1], "further_charges_may_be_stable": true, "transition_levels": [{"charges": "+1/-1", "above_valence_band_eV": 0.08, "below_conduction_band_eV": 1.2}], "formation_energy_with_fermi_level_at_valence_band_top_eV": {"+1": 2.87, "-1": 3.02}, "formation_energy_with_fermi_level_in_mid_gap_eV": 2.38, "growth_for_these_energies": {"favours_the_defect": "most", "chemical_potentials_from_elements_at_0_K_eV": {"N": -1.03, "Se": -0.08}, "in_equilibrium_with": ["N₂ gas at 1000 K and 1 bar", "solid As₄Se₄ from the Materials Project"]}}, "structure": {"cell": {"a": 11.735, "b": 3.711, "c": 11.447}, "sites": [["As", "4c", 0.0521, 0.25, 0.1738], ["As", "4c", 0.3696, 0.25, 0.9599], ["Se", "4c", 0.0564, 0.25, 0.6239], ["Se", "4c", 0.2081, 0.25, 0.313], ["Se", "4c", 0.3675, 0.25, 0.5557]], "relaxed_in": "r²SCAN+rVV10", "starting_structure": "a calculated one from the Open Quantum Materials Database"}, "ground_state": {"method": "r²SCAN+rVV10", "program": "our DFT code", "energy_above_hull_meV_per_atom": 34, "magnetic_order": "none"}, "notes_on_the_results": {"notes": ["The perfect crystal gains by a distortion that a defect or a carrier set off in another calculation, so it is probably unstable at 0 K, and these numbers are for the undistorted form.", "Charges from +1 to −1 were calculated, in a supercell of 60 atoms whose images lie 11.1 Å apart. There, at one mean-value k-point, away from Γ, VASP relaxed ten defect structures with PBEsol, and then, with r²SCAN+rVV10, the best at each charge that the defect held. A relaxation stops, often at its first step in the second functional, once it is predicted to gain under 4 meV more in the first or 8 meV in the second, and that gain is counted. One that runs out of steps may have up to 50 meV left. The size correction (after Kumagai and Oba) uses a static permittivity of 10 to over 200 by axis. Of three sites it is on the one that is lowest at a charge of −1, by 0.15 and 0.36 eV in PBEsol. Its other charges were started only there, and on another site its levels may differ.", "Aligned by the mean electrostatic potential, HSE06's valence-band top lies 0.16 eV below r²SCAN+rVV10's, and its conduction-band bottom 0.23 eV above r²SCAN+rVV10's, whose gap is 0.89 eV with the supercell's settings. Unless it is said below, a deep level stays put while those edges move, so its depth changes by that edge's shift.", "The level (+1/−1) takes more than one electron at once, but there the charge 0 lies 0.07 eV higher by a hydrogen-like estimate, so near that a negative U isn't shown.", "At a charge of −1, it has 3 As at 1.91 to 1.96 Å, where Se had 3 As at 2.43 to 2.66 Å, and lies 0.7 Å off the site. At a charge of +1, it has 1 Se at 1.92 Å and 2 As at 1.95 Å, where Se had 3 As at 2.43 to 2.66 Å (of which 1 As is now 4.31 Å away), and lies 1.3 Å off the site, and one As atom has moved 0.9 Å away from the defect's site.", "The level (+1/−1) lies so near the valence-band top that the charge +1 may not be stable. Only the nearest neighbours are listed, so longer bonds may be left out.", "The remaining notes are on the crystal's structure and ground state.", "The crystal lies 34 meV per atom above another structure of this formula, a measured one (COD 9011471) in space group P2_1/c, whose strongest bonds, judged by their lengths, form layers.", "At its size, the gap in r²SCAN+rVV10 is typically 20 to 40% too narrow, by our tests, and can be under half the real one."]}, "run_times": {"this_property": ["Our DFT code, r²SCAN single point, 2 runs (20 atoms): 15 s (16 k-points) and 38 s (90 k-points) on 4 vCPUs (AMD EPYC).", "Our DFT code, r²SCAN single point with band energies, 3 runs (20 atoms, 48 k-points): from 15 s (bands at 15 k-points) to 61 s (bands at 89 k-points) on 16 vCPUs, summing to 93 s.", "Our DFT code, r²SCAN single point with band energies (20 atoms, 48 k-points, bands at 4 k-points): 29 s on 4 vCPUs (AMD EPYC).", "Our DFT code, HSE06 single point with band energies (20 atoms, 32 k-points, bands at 4 k-points): 4.0 min on 32 vCPUs (AMD EPYC).", "Our DFT code, r²SCAN DFPT Γ-point phonons, permittivity and Born charges with their ground state (20 atoms, 48 k-points, 400-point k-mesh for the field's response in a reduced basis): 48 min on 16 vCPUs (AMD EPYC).", "Our DFT code, r²SCAN DFPT permittivity and Born charges with their ground state (20 atoms, 180 k-points, further k-points of its own for the field's response): 6.8 min on 16 vCPUs (AMD EPYC).", "Our DFT code, r²SCAN DFPT Γ-point phonons with their ground state (20 atoms, 180 k-points): 4.2 min on 16 vCPUs (AMD EPYC).", "pydefect, finite-size charge corrections, 9 runs: 2 to 3 s each on 4 vCPUs (Intel Xeon), summing to 19 s.", "Its runs, timed or not, include those on the perfect crystal, and any on an element, but not those behind its hull of competing phases."]}}